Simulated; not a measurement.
{"formula": "LaYAuZn", "space_group": "P4mm", "property": "electric field gradients and quadrupole couplings", "method": {"name": "r²SCAN", "program": "dft", "known_error": "These runs use the DFT code's usual PAW data, as the ground state did."}, "notes": ["The gradients are for atoms at rest. Vzz is the tensor's principal value of largest size. A coupling is the size of eQVzz/h, for the isotope's tabulated quadrupole moment Q (Stone, IAEA, INDC(NDS)-0833, 2021).", "Spin–orbit coupling is left out, which can move the gradients at and beside Au. In our tests it moved some heavy elements' by next to nothing, and Bi's in Bi₂Se₃ by over half.", "The gradients are those of the magnetic state, whose order, uneven filling of the orbitals or slight distortion can give a site a gradient or an asymmetry that the structure's symmetry forbids. Where it makes a site's atoms differ, the largest is given. An NQR line leaves out the hyperfine field of that order, which would split it."], "caution": "Some of these results are doubtful; see the notes after them.", "values": {"sites": {"La": {"Vzz_1e21_V_per_m2": -4.71, "asymmetry": 0.0, "isotope": "139La", "quadrupole_coupling_size_MHz": 23.5, "highest_NQR_line_MHz": 5.03}, "Y": {"Vzz_1e21_V_per_m2": 3.32, "asymmetry": 0.0}, "Au": {"Vzz_1e21_V_per_m2": -10.3, "asymmetry": 0.0, "Vzz_axis": "along c (towards a neighbouring Zn)", "isotope": "197Au", "quadrupole_coupling_size_MHz": 137, "highest_NQR_line_MHz": 68.4}, "Zn": {"Vzz_1e21_V_per_m2": 0.9, "asymmetry": 0.0, "isotope": "67Zn", "quadrupole_coupling_size_MHz": 2.67, "highest_NQR_line_MHz": 0.8}}}, "structure": {"cell": {"a": 3.657, "c": 7.373}, "sites": [["La", "1a", 0, 0, 0], ["Y", "1a", 0, 0, 0.4993], ["Au", "1b", 0.5, 0.5, 0.7152], ["Zn", "1b", 0.5, 0.5, 0.274]], "relaxed_in": "r²SCAN", "starting_structure": "a calculated one from the Alexandria database"}, "ground_state": {"method": "r²SCAN", "program": "dft", "energy_above_hull_meV_per_atom": 29, "magnetic_order": "ferromagnetic", "kind_of_order_is_decided_in_this_method": false}, "notes_on_the_results": {"notes": ["By Löwdin's projections in the DFT code, Au's d orbitals hold 9.59 electrons, and dxy + dx²−y² − (dxz + dyz)/2 − dz² is +0.01, with z along the axis of Vzz. These counts move charge from anions to cations, so they compare only between sites with like neighbours, and to about 0.03 electron. A positive imbalance makes Vzz more positive, but uneven p orbitals, which aren't counted, often outweigh it.", "The gradient at Au is less sure than the known error says. Those of linear gold(I) were 11 to 38% too small, and those of square-planar gold(III) up to 1.9 mm/s off, most of all where the measured one is near zero.", "At La, Y and Zn, a coarser mesh of k-points may change the gradient by up to a quarter, or by 0.04 × 10²¹ V/m² where it is small.", "The remaining notes are on the crystal's structure and ground state.", "The magnetic order is undecided, since a rougher run with opposed spins, which are slight within the atomic spheres, ended near or below parallel spins and wasn't followed up. DFT often gives a metal weak moments that the real one lacks, so this one's may not be real."]}, "run_times": {"this_property": ["r²SCAN single point with electric field gradients (4 atoms, 10,368 k-points, spin-polarised): 2.0 min on 16 vCPUs (Intel Xeon).", "r²SCAN single point with electric field gradients on a coarser k-mesh as a check (4 atoms, 3,872 k-points, spin-polarised): 2.3 min on 4 vCPUs (Intel Xeon).", "r²SCAN single point (4 atoms, 2,028 k-points, spin-polarised): 2.4 min on 4 vCPUs (AMD EPYC).", "Together these used 51 vCPU-minutes."]}}